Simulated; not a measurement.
{"formula": "Th(TeO3)2", "space_group": "P2_1/c", "property": "dielectric response", "method": {"name": "r²SCAN perturbation theory, at 0 K", "program": "dft", "known_error": "In our tests against measurements, in r²SCAN, electronic permittivities of main-group and closed-shell compounds were typically 4% too high (65 crystals), and static ones under 20 were 4% off (85, mostly measured at room temperature)."}, "notes": ["The indices and the reflectance, at normal incidence, hold well below the gap and above the vibrations, and the polarisability is by Clausius and Mossotti's relation. A single permittivity is a mean over directions, and the single index and the reflectance follow from the mean electronic permittivity. The principal indices are listed lowest first, and the birefringence is their spread.", "Tensors have x along a and y in the plane of a and b, and a Born tensor is that of the atom at its site's listed position, with a row for each direction of the field. An element's sites are numbered in the structure's order.", "The listed frequencies are harmonic, at Γ and transverse, with each degenerate set given once. Stability away from Γ wasn't calculated.", "The values leave out spin–orbit coupling.", "The remaining notes are on the crystal's structure and ground state.", "The gap in r²SCAN is typically 20 to 30% too narrow, by our tests."], "values": {"static_permittivity": 12.7, "electronic_permittivity": 4.1, "ionic_permittivity": 8.63, "refractive_index": 2.03, "principal_refractive_indices": [1.976, 2.043, 2.056], "birefringence": 0.08, "reflectance_below_the_gap": 0.115, "electronic_polarisability_Å3_per_formula_unit": 17.8, "static_permittivity_tensor": [[13.8, 0, 0.4], [0, 13.9, 0], [0.4, 0, 10.4]], "electronic_permittivity_tensor": [[4.23, 0, 0], [0, 4.17, 0], [0, 0, 3.9]], "born_charges_e": [{"site": "Th", "mean": 5.96, "tensor": [[5.93, 0.22, -0.27], [0.2, 6.22, 0.55], [0.09, 0.33, 5.72]]}, {"site": "Te1", "mean": 3.56, "tensor": [[3.87, 0.06, 0.01], [0.28, 3.77, 0.36], [0.12, 0.72, 3.03]]}, {"site": "Te2", "mean": 3.7, "tensor": [[4.06, 0.43, 0.17], [0.18, 3.47, 0.63], [-0.14, 0.81, 3.58]]}, {"site": "O1", "mean": -2.23, "tensor": [[-1.65, -0.56, -0.73], [-0.83, -2.0, -1.58], [-0.39, -0.79, -3.03]]}, {"site": "O2", "mean": -2.1, "tensor": [[-1.66, 0.7, -0.31], [0.32, -3.37, 0], [-0.21, -0.56, -1.27]]}, {"site": "O3", "mean": -2.27, "tensor": [[-3.11, -0.85, -0.23], [-0.3, -2.7, -0.15], [-0.46, -0.61, -1.0]]}, {"site": "O4", "mean": -2.21, "tensor": [[-2.76, -0.34, 1.32], [-0.12, -1.3, 0.02], [0.73, 0.13, -2.58]]}, {"site": "O5", "mean": -2.17, "tensor": [[-1.49, 0.26, -0.17], [0.21, -1.84, 1.06], [-0.24, 0.29, -3.17]]}, {"site": "O6", "mean": -2.24, "tensor": [[-3.18, 0.57, 0.2], [0.35, -2.24, 0.01], [0.5, -0.36, -1.28]]}], "infrared_active_frequencies_cm-1": [41, 58, 65, 81, 95, 97, 98, 108, 112, 125, 135, 139, 140, 155, 158, 173, 181, 183, 184, 205, 211, 216, 230, 249, 251, 277, 277, 295, 301, 316, 321, 325, 330, 367, 370, 386, 395, 469, 483, 608, 610, 644, 644, 659, 669, 727, 730, 753, 757, 762, 764], "permittivity_that_each_adds": [0.06, 0.13, 0.43, 0.0, 0.41, 0.29, 0.44, 0.16, 0.1, 0.01, 0.06, 0.04, 0.16, 0.84, 0.12, 0.21, 0.31, 0.11, 0.08, 0.15, 0.7, 0.16, 0.02, 0.01, 0.59, 0.22, 0.01, 0.18, 0.14, 0.1, 0.0, 0.07, 0.54, 0.14, 0.06, 0.0, 0.06, 0.32, 0.0, 0.43, 0.01, 0.28, 0.11, 0.03, 0.23, 0.02, 0.06, 0.05, 0.01, 0.0, 0.0], "other_optical_frequencies_cm-1": [58, 65, 68, 69, 71, 79, 86, 92, 101, 119, 121, 127, 129, 134, 136, 146, 149, 160, 166, 173, 175, 192, 196, 218, 220, 232, 258, 259, 284, 289, 295, 314, 320, 328, 334, 348, 367, 369, 388, 390, 461, 476, 628, 630, 653, 662, 663, 675, 686, 757, 762, 773, 789, 795], "highest_polar_longitudinal_frequency_cm-1": 802}, "structure": {"cell": {"a": 7.228, "b": 11.294, "c": 8.701, "beta": 124.44}, "sites": [["Th", "4e", 0.2497, 0.0928, 0.0086], ["Te", "4e", 0.2231, 0.074, 0.4576], ["Te", "4e", 0.3014, 0.7222, 0.5654], ["O", "4e", 0.0306, 0.0194, 0.707], ["O", "4e", 0.0716, 0.2192, 0.3967], ["O", "4e", 0.1147, 0.5979, 0.5473], ["O", "4e", 0.3468, 0.0984, 0.3182], ["O", "4e", 0.4625, 0.7478, 0.3205], ["O", "4e", 0.4926, 0.5994, 0.5838]], "relaxed_in": "r²SCAN", "starting_structure": "a calculated one from the Materials Project"}, "ground_state": {"method": "r²SCAN", "program": "dft", "energy_above_hull_meV_per_atom": 0, "magnetic_order": "none"}, "notes_on_the_results": {"notes": ["Of the 8.63 that the ions add to the mean permittivity, 0.84 comes from the vibration at 155 cm⁻¹ (kinetic energy 45% Th, 31% Te and 23% O) and 0.70 from that at 211 cm⁻¹ (63% O, 23% Th and 15% Te). The lowest vibration that adds 0.1 or more is at 58 cm⁻¹ (55% Th, 32% Te and 13% O), and adds 0.13. The polar vibrations' mean frequency, weighted by what each adds and taken over inverse squares, is 144 cm⁻¹. That leaves out those under 58 cm⁻¹, which together add only 0.06.", "The lowest optical vibration's kinetic energy is 46% Te, 41% Th and 14% O, and the highest one's 93% O.", "The structure's symmetry forbids piezoelectricity."]}, "run_times": {"this_property": ["r²SCAN DFPT Γ-point phonons, permittivity and Born charges with their ground state (36 atoms, 20 k-points, further k-points of its own for the field's response): 2.7 min on 16 vCPUs (Intel Xeon)."]}}